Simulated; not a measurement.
{"formula": "RbThS2F", "space_group": "P2_1/m", "property": "effective masses", "method": {"name": "r²SCAN+rVV10 without spin–orbit coupling or phonons, as the bare bands' conductivity masses, averaged over each edge's carriers at 300 K", "program": "The DFT code and BoltzTraP2 26.3.1"}, "notes": ["A carrier's mass is the harmonic mean over directions.", "The distance to the next band is the least at one k-point, among the states within 0.1 eV of the edge.", "Values are capped at 50 mₑ. A heavier mass is only rough, and the interpolation's noise can make it far too light.", "In reality an actinide's 5f bands are much changed by spin–orbit coupling and by correlation, which are left out, so the figures for any edge that is made of them are only a rough guide.", "Coordinates of k are in the reciprocal axes of the conventional cell.", "The remaining notes are on the crystal's structure and ground state.", "The gap in r²SCAN+rVV10 is typically 20 to 30% too narrow, by our tests."], "caution": "Some of these results are doubtful; see the notes after them.", "values": {"electron_mass_mₑ": 1.4, "electron_masses_by_direction_mₑ": {"along b": 0.85, "along c": 1.0, "normal to the bc plane": "over 50"}, "electron_density_of_states_mass_mₑ": 2.6, "effective_density_of_conduction_states_at_300_K_per_cm3": 1e+20, "conduction_bottom_at": "zone-boundary point k = (0.5, 0, 0)", "distance_to_the_next_conduction_band_eV": 0.2, "hole_mass_mₑ": 5.5, "hole_masses_by_direction_mₑ": {"along b": 3.0, "at 3° from c": 5.8, "at 3° from the normal to the bc plane": 22}, "hole_density_of_states_mass_mₑ": 9.8, "effective_density_of_valence_states_at_300_K_per_cm3": 7.7e+20, "valence_top_at": "near k = (0.02, 0.26, −0.48)", "distance_to_the_next_valence_band_eV": 0.04}, "structure": {"cell": {"a": 7.884, "b": 4.188, "c": 9.036, "beta": 107.47}, "sites": [["Rb", "2e", 0.217, 0.25, 0.3034], ["Th", "2e", 0.3105, 0.25, 0.8158], ["S", "2e", 0.6775, 0.25, 0.3771], ["S", "2e", 0.6826, 0.25, 0.9676], ["F", "2e", 0.0224, 0.25, 0.7615]], "relaxed_in": "r²SCAN+rVV10", "starting_structure": "a calculated one from the Alexandria database"}, "ground_state": {"method": "r²SCAN+rVV10", "program": "dft", "energy_above_hull_meV_per_atom": 45, "magnetic_order": "none"}, "notes_on_the_results": {"notes": ["Electrons, whose edge lies at the zone-boundary point k = (0.5, 0, 0): 0.85 mₑ along b, 1.03 along c and 280 normal to the bc plane, with a harmonic mean of 1.39. Their density-of-states mass, with all bands and valleys, is 2.57 mₑ. At the edge's own wavevector, the next band lies 0.30 eV higher. Among the states within 0.1 eV of the edge, that vertical distance falls to about 0.20 eV."], "on_the_method": {"known_error": "We have no test on bands as narrow as its holes', whose masses depend strongly on the functional, and whose real carriers often hop as small polarons."}}, "run_times": {"this_property": ["r²SCAN+rVV10 single point with band energies, 6 runs (10 atoms, 36 k-points): from 4 s (bands at 77 k-points) to 22 s (bands at 320 k-points) on 16 vCPUs, summing to 64 s.", "r²SCAN+rVV10 single point with band energies (10 atoms, 36 k-points, bands at 1 k-point): 5 s on 4 vCPUs (AMD EPYC).", "BoltzTraP2, band interpolation and Boltzmann transport (10 atoms, 9 bands, 641 irreducible k-points): 25 s on 4 vCPUs (AMD EPYC).", "Together these used 19 vCPU-minutes."]}}